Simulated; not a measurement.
{"formula": "K2(SH)I", "space_group": "P2_1/m", "property": "refractive index and optical absorption", "method": {"name": "r²SCAN+rVV10 by independent particles, moved to HSE06's gap, without excitons, local fields, phonons or spin–orbit coupling", "program": "dft", "known_error": "In our tests on 54 crystals with direct gaps over 1.2 eV, it missed the refractive index measured below the gap by 3% on average, while Abbe numbers were about a quarter too high, and absorption near the edge was often only half the measured."}, "notes": ["If p, d or f levels of I form a band edge, spin–orbit coupling mixes them, which can shrink the spread between polarisations.", "The remaining notes are on the crystal's structure and ground state.", "The gap in r²SCAN+rVV10 is typically 20 to 30% too narrow, by our tests."], "caution": "Some of these results are doubtful; see the notes after them.", "structure": {"cell": {"a": 6.817, "b": 4.916, "c": 9.201, "beta": 98.22}, "sites": [["K", "2e", 0.2151, 0.25, 0.3529], ["K", "2e", 0.2635, 0.25, 0.9022], ["H", "2e", 0.6308, 0.25, 0.7569], ["S", "2e", 0.7682, 0.25, 0.8777], ["I", "2e", 0.7205, 0.25, 0.3706]], "relaxed_in": "r²SCAN+rVV10", "starting_structure": "a calculated one, made by putting other elements into a structure from the Materials Project or the Crystallography Open Database and relaxing it with the learned potential PET-OMat"}, "values": {"refractive_index_at_long_wavelengths": 1.71, "electronic_permittivity": 2.94, "refractive_index_at_589_nm": 1.75, "birefringence_at_long_wavelengths": 0.005, "birefringence_at_589_nm": 0.007, "abbe_number": 28, "onset_of_direct_absorption_at_1_per_μm_eV": 4.78, "onset_above_band_gap_eV": 0.08, "onset_of_direct_absorption_at_10_per_μm_eV": 5.58, "direct_absorption_at_589_nm_per_μm": 0, "efficiency_of_an_ideal_solar_cell_0.5_μm_thick_by_direct_absorption_percent": 0.0}, "ground_state": {"method": "r²SCAN+rVV10", "program": "dft", "energy_above_hull_meV_per_atom": 5, "magnetic_order": "none"}, "notes_on_the_results": {"notes": ["Every transition is moved up by 0.59 eV, which makes the least direct gap 4.70 eV, as in HSE06. That is also its band gap.", "The transition across r²SCAN+rVV10's least direct gap, at Γ, is allowed: its Kane energy 2|p|²/m is 1.90 eV, as a mean over polarisations. Another strong transition lies only 0.08 eV higher, and isn't counted.", "Some polarisation reaches 1 per μm at 4.72 eV, and at 5.31 eV all of them do, a spread of 0.59 eV. The first polarisation lies along b and the last at 46° from c, 90° apart.", "Up to 12 eV, the mean ε₂, smoothed by 0.1 eV, has peaks of 4.4 at 6.9 eV and 5.1 at 9.3 eV.", "Spin–orbit coupling, which is left out, narrows the least direct gap by 0.12 eV, and may move the onsets by as much.", "The onsets share the error of HSE06's gap. In our tests on crystals other than halides to which it gave 4 to 6 eV, HSE06 missed 14 measured band gaps by 0.4 eV on average, nearly always too narrow, and 28 edges of absorption by as much, either way.", "The remaining notes are on the crystal's structure and ground state.", "The crystal's relaxation moved far from the starting structure."]}, "run_times": {"this_property": ["HSE06 single point with band energies (10 atoms, 18 k-points, bands at 6 k-points): 11 s on 16 vCPUs (AMD EPYC).", "r²SCAN+rVV10 single point with independent-particle optics (10 atoms, 60 k-points, 30-point k-mesh for the optics, 96 bands, k·p interpolation between the k-points): 58 s on 4 vCPUs (Intel Xeon).", "r²SCAN+rVV10 single point with independent-particle optics (10 atoms, 60 k-points, 1 k-point for the optics, 26 empty bands): 49 s on 4 vCPUs (Intel Xeon).", "Together these used 10 vCPU-minutes."]}}